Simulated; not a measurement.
{"formula": "La2MnZrS6", "space_group": "P2_1/c", "property": "magnetic ground state among collinear orders", "method": {"name": "r²SCAN", "program": "dft", "known_error": "On insulators without a U in our tests, it told rightly whether a magnet has a net moment or is an antiferromagnet in 124 of 135, missed measured ordered moments by 0.4 μB on average, and gave an order to 9 of 22 that really have none. Its competing phases and elements may have used one too. Put on one zero, their energies agreed within 0.13 meV per atom in nine of ten, but about one magnetic run in fifty ended in another state."}, "notes": ["The moments are spins alone, and a site's is that within a sphere whose radius is about 0.4 of its atom's shortest bond."], "caution": "Some of these results are doubtful; see the notes after them.", "structure": {"cell": {"a": 6.564, "b": 7.227, "c": 11.515, "beta": 123.81}, "sites": [["La", "4e", 0.2122, 0.0958, 0.7467], ["Mn", "2a", 0, 0, 0], ["Zr", "2d", 0.5, 0, 0.5], ["S", "4e", 0.1252, 0.1863, 0.4435], ["S", "4e", 0.2632, 0.6914, 0.4418], ["S", "4e", 0.3657, 0.0314, 0.2472]], "relaxed_in": "r²SCAN", "starting_structure": "a calculated one from the Alexandria database"}, "values": {"magnetic_order": "antiferromagnetic", "kind_of_order_is_decided_in_this_method": true, "net_moment_μB_per_formula_unit": 0.0, "site_moments_μB": {"Mn": [4.27, -4.27]}, "list_of_orders": [{"order": "the ground state's order (spins opposed in none of the Mn–Mn pairs at 6.56 Å, half at 6.80 Å and all at 7.23 Å)", "energy_meV_per_magnetic_atom": -12.4}, {"order": "spins opposed in all of the Mn–Mn pairs at 6.56 Å, all at 6.80 Å and none at 7.23 Å", "energy_meV_per_magnetic_atom": -11.8}, {"order": "spins opposed in all of the Mn–Mn pairs at 6.56 Å, none at 6.80 Å and none at 7.23 Å", "energy_meV_per_magnetic_atom": -10.9}, {"order": "spins opposed in all of the Mn–Mn pairs at 6.56 Å, half at 6.80 Å and none at 7.23 Å", "energy_meV_per_magnetic_atom": -9.3}, {"order": "parallel spins", "energy_meV_per_magnetic_atom": 0}]}, "ground_state": {"method": "r²SCAN", "program": "dft", "energy_above_hull_meV_per_atom": 15}, "notes_on_the_results": {"notes": ["By their coarse meshes of k-points, the list's energies can be several meV off.", "Spins are parallel out to 6.56 Å, and opposed in half of the Mn–Mn pairs at 6.80 Å and in half at 6.87 Å. The spins form alternating (011) layers, 5.8 Å apart. With its spins parallel, the net moment is 5.00 μB per formula unit, which counts the spin outside the spheres too.", "This is the lowest state found from eight collinear starts. The list's distances and energies, per Mn, are from rougher runs with fewer k-points, on the structure relaxed from parallel spins. With the full k-points, and relaxed only where that promised a gain, this state lies 12.5 meV per Mn below parallel spins. Relaxing this order promised next to no gain, so its structure is the one to which the parallel start relaxed. The list leaves out further states, from −7.2 up.", "Without a U, the gap in r²SCAN of a compound with moments on an open d shell can be several times too narrow."]}}